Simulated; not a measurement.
{"formula": "CuIn2S3Cl", "space_group": "R-3m", "property": "effective masses", "method": {"name": "r²SCAN without spin–orbit coupling or phonons, as the bare bands' conductivity masses, averaged over each edge's carriers at 300 K", "program": "The DFT code and BoltzTraP2 26.3.1"}, "notes": ["A carrier's mass is the harmonic mean over directions.", "The distance to the next band is the least at one k-point, among the states within 0.1 eV of the edge.", "Coordinates of k are in the reciprocal axes of the conventional cell.", "The remaining notes are on the crystal's structure and ground state.", "r²SCAN puts Cu's and Ag's filled d levels too high, so such a compound's gap is typically 0.6 to 1.1 eV too narrow, and can close."], "caution": "Some of these results are doubtful; see the notes after them.", "values": {"electron_mass_mₑ": 0.24, "electron_masses_by_direction_mₑ": {"in the ab plane": 0.21, "along c": 0.35}, "electron_density_of_states_mass_mₑ": 0.23, "effective_density_of_conduction_states_at_300_K_per_cm3": 2.8e+18, "conduction_bottom_at": "Γ", "distance_to_the_next_conduction_band_eV": 0.74, "hole_mass_mₑ": 1.5, "hole_masses_by_direction_mₑ": {"in the ab plane": 1.1, "along c": 7.3}, "hole_density_of_states_mass_mₑ": 5.9, "effective_density_of_valence_states_at_300_K_per_cm3": 3.6e+20, "valence_top_at": "zone-boundary point k = (0.5, 0, 0.5)", "distance_to_the_next_valence_band_eV": 0.0}, "structure": {"cell": {"a": 7.5, "c": 18.723}, "sites": [["Cu", "6c", 0, 0, 0.418], ["In", "3a", 0, 0, 0], ["In", "9d", 0.5, 0, 0.5], ["S", "18h", 0.1595, 0.8405, 0.0887], ["Cl", "6c", 0, 0, 0.2549]], "relaxed_in": "r²SCAN", "starting_structure": "a calculated one, made by putting other elements into a structure from the Materials Project or the Crystallography Open Database and relaxing it with the learned potential PET-OMat"}, "ground_state": {"method": "r²SCAN", "program": "dft", "energy_above_hull_meV_per_atom": 16, "magnetic_order": "none"}, "notes_on_the_results": {"notes": ["The gap of these bands, 0.65 eV, is well under HSE06's with spin–orbit coupling, 1.42, so a light band's mass is probably too light."], "on_the_method": {"known_error": "These bands' gap is far from HSE06's, which our tests don't cover, and a light band's mass can then be off by a factor of two or more."}}, "run_times": {"this_property": ["r²SCAN single point with band energies (14 atoms, 108 k-points, bands at 32 k-points): 28 s on 4 vCPUs (Intel Xeon).", "r²SCAN single point with band energies, 5 runs (14 atoms, 108 k-points): from 11 s (bands at 151 k-points) to 47 s (bands at 320 k-points) on 16 vCPUs (Intel Xeon), summing to 2.1 min.", "BoltzTraP2, band interpolation and Boltzmann transport (14 atoms, 5 bands, 592 irreducible k-points): 12 s on 4 vCPUs (AMD EPYC).", "Together these used 36 vCPU-minutes."]}}